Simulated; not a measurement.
{"formula": "Ba2MgHfS5", "space_group": "Cmc2_1", "property": "spontaneous polarisation and its reversal", "method": {"name": "r²SCAN+rVV10, by the Berry phase along a path from a relaxed non-polar structure, at 0 K", "program": "The DFT code, with our own scripts for that structure, the path, the branch and the barrier", "known_error": "In our tests on 22 ferroelectric phases, the polarisation at 0 K was typically 28% from the one measured at finite temperature and usually too high, by half or more in all five with barriers under 5 meV per atom. At worst it was 6.6 times the measured one in SrBi₂Ta₂O₉ and 3.5 times in Sn₂P₂S₆, or 1.9 and 2.3 times other published values, which we took up only after seeing those misses. No measurement tests the barrier or the field."}, "notes": ["The polarisation is the change from the reference, a non-polar structure halfway to the reversed crystal, on the one branch that the Berry phase follows over 6 points of a path from there to the crystal, which are interpolated and not relaxed. It is the charge that this route carries, and one that moves other atoms, or turns whole molecules, can give another size or the opposite sign.", "The reference was relaxed with its symmetry held, and is given with its own axes, origin and order of sites.", "The reference is the top of the path. Another route could be easier.", "The search went on to far references, which take a large shear, or a shift of over 1.2 Å for some atom or 0.56 Å as a root mean square.", "Of two far references that were found, DFT was given only the one that a learned potential, PET-OMat, chose after relaxing each itself. No value here is the potential's.", "References were sought only in the crystal's primitive cell. An antipolar order that needs a larger cell wasn't tried, and could lie far lower, even below the crystal.", "The values leave out spin–orbit coupling.", "The remaining notes are on the crystal's structure and ground state.", "The gap in r²SCAN+rVV10 is typically 20 to 30% too narrow, by our tests."], "caution": "Some of these results are doubtful; see the notes after them.", "values": {"spontaneous_polarisation_μC_per_cm2": 25.9, "switching_barrier_upper_bound_meV_per_atom": 48.2, "polar_well_depth_upper_bound_meV_per_atom": 48.2, "ideal_switching_field_upper_bound_MV_per_cm": 41.4, "its_components_along_the_axes_μC_per_cm2": {"c": 25.9}, "quanta_between_branches_μC_per_cm2": {"c": 45.4}, "shifts_along_the_polarisation_Å": {"Ba1": 0.74, "Ba2": -0.01, "Mg": 0.95, "Hf": 0.08, "S1": -0.38, "S2": 0.16, "S3": 0.05, "S4": 0.3, "S5": -0.13}, "reference_band_gap_eV": 0.81, "reference_energy_above_the_crystal_meV_per_atom": 48.2, "reference_structure": {"space_group": "Cmcm", "cell": {"a": 4.033, "b": 18.226, "c": 11.908}, "sites": [["Ba", "8f", 0, 0.3796, 0.0325], ["Mg", "4c", 0, 0.0107, 0.25], ["Hf", "4c", 0, 0.7265, 0.25], ["S", "4a", 0, 0, 0], ["S", "4c", 0, 0.5836, 0.25], ["S", "4c", 0, 0.8668, 0.25], ["S", "8f", 0, 0.218, 0.1139]]}}, "structure": {"cell": {"a": 3.996, "b": 17.667, "c": 12.826}, "sites": [["Ba", "4a", 0, 0.1072, 0], ["Ba", "4a", 0, 0.1305, 0.3771], ["Mg", "4a", 0, 0.4444, 0.2342], ["Hf", "4a", 0, 0.2119, 0.6662], ["S", "4a", 0, 0.0661, 0.6308], ["S", "4a", 0, 0.2826, 0.0362], ["S", "4a", 0, 0.3067, 0.2998], ["S", "4a", 0, 0.3502, 0.6836], ["S", "4a", 0, 0.5017, 0.4003]], "relaxed_in": "r²SCAN+rVV10", "starting_structure": "a calculated one from the Alexandria database"}, "ground_state": {"method": "r²SCAN+rVV10", "program": "dft", "energy_above_hull_meV_per_atom": 55, "magnetic_order": "none"}, "notes_on_the_results": {"notes": ["The shifts of the crystal's sites run from the reference to the crystal, and are measured from the mean of the S atoms. The largest shift in any direction is 1.24 Å, of Mg.", "The ideal field comes from the path's steepest slope of the energy against the polarisation, with the whole crystal turning over at once. That is 3.5 times the path's mean slope, against 1.5 in a simple double well. Much of it may therefore arise because the points between the ends aren't relaxed. Real crystals switch at far lower fields, by moving the walls between domains, if they don't break down first.", "The path has a gap at every point that was calculated.", "A far one, in space group C2/c, lies 324 meV per atom above the crystal. It gives no polarisation, since it has no gap, or one under 0.15 eV, in r²SCAN+rVV10 (whose gaps are usually too narrow)."]}, "run_times": {"this_property": ["r²SCAN+rVV10 relaxation, 4 runs (18 atoms): from 9 s (81 k-points, 2 steps) to 31 s (120 k-points, 6 steps) on 16 vCPUs (AMD EPYC), summing to 74 s.", "r²SCAN+rVV10 single point, 2 runs (18 atoms): 11 s (80 k-points) and 21 s (240 k-points) on 16 vCPUs (AMD EPYC).", "r²SCAN+rVV10 single point with band energies, 3 runs (18 atoms, 80 k-points): from 8 s (bands at 7 k-points) to 32 s (bands at 86 k-points) on 16 vCPUs, summing to 68 s.", "r²SCAN+rVV10 single point with Berry-phase polarisation, 6 runs (18 atoms, 147 k-points): 13 to 19 s each on 16 vCPUs (AMD EPYC), summing to 93 s.", "The learned potential PET-OMat, screening of polarisation-switching paths (18 atoms, 2 paths): 18 s on 4 vCPUs (Intel Xeon).", "Together these used 72 vCPU-minutes."]}}